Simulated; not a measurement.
{"formula": "SrCaMn2O6", "space_group": "Pmc2_1", "property": "effective masses", "method": {"name": "r²SCAN+U without spin–orbit coupling or phonons, as the bare bands' conductivity masses, averaged over each edge's carriers at 300 K", "program": "The DFT code and BoltzTraP2 26.3.1", "known_error": "We have no test on magnets, whose masses depend strongly on the functional and the U."}, "notes": ["A carrier's mass is the harmonic mean over directions.", "The distance to the next band is the least at one k-point, among the states within 0.1 eV of the edge.", "The moments are held in their order, which a real crystal may have lost at 300 K. Another order, even of nearly the same energy, can halve or double a heavy mass.", "These masses can depend strongly on the U, and with the same U two codes differed by a quarter in one of our tests. Real carriers in such a crystal may hop as small polarons, which are left out.", "The remaining notes are on the crystal's structure and ground state.", "In our tests on oxides, the gap in r²SCAN with a U missed measured ones by 0.5 eV on average, and was about as often too wide as too narrow.", "r²SCAN+U can choose the wrong magnetic order, or give one to a crystal that really has none."], "caution": "Some of these results are doubtful; see the notes after them.", "values": {"electron_mass_mₑ": 0.52, "electron_masses_by_direction_mₑ": {"along b": 0.51, "along c": 0.52, "along a": 0.52}, "electron_density_of_states_mass_mₑ": 3.2, "effective_density_of_conduction_states_at_300_K_per_cm3": 1.5e+20, "conduction_bottom_at": "Γ", "distance_to_the_next_conduction_band_of_its_spin_eV": 0.0, "hole_mass_mₑ": 2.9, "hole_masses_by_direction_mₑ": {"along b": 2.7, "along c": 2.9, "along a": 3.1}, "hole_density_of_states_mass_mₑ": 5.6, "effective_density_of_valence_states_at_300_K_per_cm3": 3.4e+20, "valence_top_at": "Γ", "distance_to_the_next_valence_band_of_its_spin_eV": 0.0}, "structure": {"cell": {"a": 7.527, "b": 5.333, "c": 5.313}, "sites": [["Sr", "2a", 0, 0.2468, 0], ["Ca", "2b", 0.5, 0.2517, 0.0373], ["Mn", "4c", 0.2546, 0.2489, 0.5149], ["O", "2a", 0, 0.2899, 0.5135], ["O", "2b", 0.5, 0.1909, 0.5048], ["O", "4c", 0.2327, 0.0239, 0.2395], ["O", "4c", 0.2841, 0.4753, 0.7881]], "relaxed_in": "r²SCAN+U (U = 1.7 eV on Mn)", "starting_structure": "a calculated one from the Materials Project"}, "ground_state": {"method": "r²SCAN+U", "program": "dft", "energy_above_hull_meV_per_atom": 40, "magnetic_order": "antiferromagnetic"}, "notes_on_the_results": {"notes": ["The gap of these bands, 1.25 eV, is well under HSE06's, 2.31, but HSE06 can overstate the gaps of such compounds, so either may be the nearer."]}, "run_times": {"this_property": ["r²SCAN+U single point with band energies, 6 runs (20 atoms, 192 k-points, spin-polarised): from 43 s (bands at 42 k-points) to 2.1 min (bands at 320 k-points) on 16 vCPUs (AMD EPYC), summing to 8.9 min.", "BoltzTraP2, band interpolation and Boltzmann transport (20 atoms, 22 bands, 637 irreducible k-points): 62 s on 4 vCPUs (AMD EPYC).", "Together these used 2.5 vCPU-hours."]}}